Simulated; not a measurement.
{"formula": "Fr2RbScCl6", "space_group": "Fm-3m", "property": "electric field gradients and quadrupole couplings", "method": {"name": "r²SCAN+rVV10", "program": "dft", "known_error": "In our tests on 74 crystals, 83 quadrupole couplings of various elements lay typically 10% from the measured ones, and within 25% four times in five, though small ones can be far off."}, "notes": ["The gradients are for atoms at rest. Vzz is the tensor's principal value of largest size. A coupling is the size of eQVzz/h, for the isotope's tabulated quadrupole moment Q (Stone, IAEA, INDC(NDS)-0833, 2021).", "The values leave out spin–orbit coupling.", "The remaining notes are on the crystal's structure and ground state.", "Nearly all the compounds of Fr from which the hull is built are copies of like elements' compounds, so a missing competing phase is likelier than usual.", "The gap of a halide in r²SCAN+rVV10 is typically 25 to 35% too narrow, by our tests."], "values": {"sites": {"Fr": {"Vzz_1e21_V_per_m2": 0.0}, "Rb": {"Vzz_1e21_V_per_m2": 0.0}, "Sc": {"Vzz_1e21_V_per_m2": 0.0}, "Cl": {"Vzz_1e21_V_per_m2": 4.07, "asymmetry": 0.0, "Vzz_axis": "along ⟨100⟩ (towards a neighbouring Sc)", "isotope": "35Cl", "quadrupole_coupling_size_MHz": 8.04, "highest_NQR_line_MHz": 4.02}}}, "structure": {"cell": {"a": 11.061}, "sites": [["Fr", "8c", 0.25, 0.25, 0.25], ["Rb", "4a", 0, 0, 0], ["Sc", "4b", 0.5, 0.5, 0.5], ["Cl", "24e", 0.276, 0, 0]], "relaxed_in": "r²SCAN+rVV10", "starting_structure": "a guess, made by putting other elements into another crystal's structure, with its cell estimated from like compounds, by learned potentials and a fit to DFT's volumes"}, "ground_state": {"method": "r²SCAN+rVV10", "program": "dft", "energy_above_hull_meV_per_atom": 6, "magnetic_order": "none"}, "notes_on_the_results": {"notes": ["Among the atoms of Cl, Vzz lies along 3 different directions.", "By Löwdin's projections, Cl's p orbital along the axis of Vzz holds 1.82 electrons, and the two across it 1.92 each on average. These counts move charge from anions to cations, so they compare only between sites with like neighbours, and to about 0.03 electron. In our tests an imbalance of under 0.2 electron followed the gradient poorly."]}, "run_times": {"this_property": ["r²SCAN+rVV10 single point with electric field gradients (10 atoms, 5×5×5 k-mesh): 26 s on 4 vCPUs (Intel Xeon).", "r²SCAN+rVV10 single point (10 atoms, 5×5×5 k-mesh): 38 s on 4 vCPUs (Intel Xeon).", "Together these used 4.3 vCPU-minutes."]}}